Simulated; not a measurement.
{"formula": "Dy3Ga5O12", "space_group": "Ia-3d", "property": "the electronic and static permittivities, Born charges and optical vibrations at Γ", "method": {"name": "the dielectric response, starting from the crystal as relaxed in LDA", "program": "our DFT code", "run_in": "LDA", "as_run": ["Our DFT code calculated the response to a field and the vibrations at Γ by perturbation theory in LDA, for the relaxed crystal."], "by_quantity": ["birefringence: LDA, of the electrons alone, at long wavelengths; in size", "refractive index: LDA, of the electrons alone, at long wavelengths"], "in_general": "Perturbation theory gives the electronic permittivity and, except in most magnets, the Born charges. Where it can't take the ground state's functional, another stands in. Harmonic vibrations give the ions' part. Against measurements, r²SCAN's electronic permittivity was typically 5% off (HSE06's 2%), at worst 31% high or 66% low, and the top frequency 3%. Across 120 crystals, r²SCAN's static permittivity was typically 4% off below 20, and 21% above. Our DFT code gives the electrons' response and force constants. A repeat uses VASP. Our own scripts take slopes where runs give only forces or Berry phases, impose symmetry and sum rules, find the modes, and apply Gonze and Lee's formulas.", "caveats": ["Our PAW files hold the 4f electrons of Dy in the core, as those of a trivalent ion, so its 4f moments and levels are left out unless a method treats that shell by name."]}, "notes": ["Our DFT code calculated the response to a field and the vibrations at Γ by perturbation theory in LDA, for the relaxed crystal."], "structure": {"cell": {"a": 12.125}, "sites": [["Dy", "24c", 0.125, 0, 0.25], ["Ga", "16a", 0, 0, 0], ["Ga", "24d", 0.375, 0, 0.25], ["O", "96h", 0.0273, 0.0568, 0.6499]], "relaxed_in": "LDA", "starting_structure": "a measured one from the Crystallography Open Database"}, "values": {"electronic_permittivity": 4.17, "static_permittivity": 12.6, "refractive_index": 2.041, "birefringence": 0, "lowest_optical_vibration_at_Γ_in_cm⁻¹": 87, "highest_vibration_at_Γ_without_the_longitudinal_shift_in_cm⁻¹": 747, "highest_vibration_at_Γ_with_the_longitudinal_shift_in_cm⁻¹": 747}, "notes_on_the_results": {"notes": ["Electronic permittivity ε∞, with the ions held: 4.17. Well below the gap and above the vibrations, the mean gives a refractive index of 2.041.", "Born charges in e, as means over directions: Dy +3.83, Ga1 +3.32, Ga2 +2.76 (principal values +2.58, +2.58 and +3.12), O −2.20 (principal values −2.51, −2.09 and −2.00).", "Static permittivity, with the ions free and the cell held: 12.6. Of the 8.45 that the ions add to the mean, 3.43 comes from the vibration at 313 cm⁻¹ (kinetic energy 76% O and 16% Ga) and 1.89 from that at 378 cm⁻¹ (64% O and 36% Ga). The lowest vibration that adds 0.1 or more is at 109 cm⁻¹ (74% Ga, 16% O and 10% Dy), and adds 0.28. The polar vibrations' mean frequency, weighted by what each adds and taken over inverse squares, is 252 cm⁻¹.", "Optical vibrations at Γ, without the longitudinal shift, run from 87 to 747 cm⁻¹, and number 237. The lowest one's kinetic energy is 81% Dy and 12% Ga, and the highest one's 90% O and 10% Ga. With the field that a long polar wave brings, the polar vibrations reach 713 cm⁻¹ at most, so the highest frequency is still the 747 of one that isn't polar."]}, "run_times": {"this_calculation": ["Our DFT code, LDA DFPT Γ-point phonons, permittivity and Born charges with their ground state (80 atoms, 3×3×3 k-mesh, 4×4×4 k-mesh for the field's response in a reduced basis): 31 min on 32 vCPUs (Intel Xeon)."]}}